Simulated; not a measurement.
{"formula": "Li2EuHfF8", "space_group": "I-4", "property": "magnetic ground state among collinear orders", "method": {"name": "r²SCAN", "program": "dft", "known_error": "On compounds whose moments are Eu's in our tests, it told rightly whether a magnet has a net moment or is an antiferromagnet in 40 of 65, gave a net moment to 25 of the 51 antiferromagnets, and gave moments to all 6 that have no magnetic order. Its competing phases and elements may have used any of our builds. Put on one zero, their energies agreed within 0.13 meV per atom in nine of ten, but about one magnetic run in fifty ended in another state."}, "notes": ["The moments are spins alone, and a site's is that within a sphere whose radius is about 0.4 of its atom's shortest bond.", "The values with spin–orbit coupling rest on a further run, with no atom moved and the spins started along c. All the others leave it out.", "r²SCAN can make the volume of a compound of divalent Eu 5% too small.", "r²SCAN puts europium's filled 4f states too high, so the real gap may be much wider than r²SCAN's.", "With spin–orbit coupling a gap in r²SCAN is usually too narrow, so it needn't be nearer the real one than the gap without."], "caution": "Some of these results are doubtful; see the notes after them.", "structure": {"cell": {"a": 5.159, "c": 10.949}, "sites": [["Li", "2a", 0, 0, 0], ["Li", "2c", 0, 0.5, 0.25], ["Eu", "2b", 0, 0, 0.5], ["Hf", "2d", 0, 0.5, 0.75], ["F", "8g", 0.1292, 0.2849, 0.9078], ["F", "8g", 0.1852, 0.7886, 0.3129]], "relaxed_in": "r²SCAN", "starting_structure": "a calculated one, made by putting other elements into a structure from the Materials Project or the Crystallography Open Database and relaxing it with the learned potential PET-OMat"}, "values": {"magnetic_order": "ferromagnetic", "kind_of_order_is_decided_in_this_method": false, "net_moment_μB_per_formula_unit": 7.0, "magnetisation_T": 0.56, "site_moments_μB": {"Eu": 6.74}, "with_spin_orbit": {"sizes_of_spin_moments_μB": {"Eu": 6.72}, "net_spin_moment_μB_per_formula_unit": 6.98}, "without_it_on_the_same_k_points": {"sizes_of_spin_moments_μB": {"Eu": 6.74}, "net_spin_moment_μB_per_formula_unit": 7.0}, "list_of_orders": [{"order": "parallel spins", "energy_meV_per_magnetic_atom": 0}, {"order": "spins opposed in none of the Eu–Eu pairs at 5.16 Å and all at 6.58 Å", "energy_meV_per_magnetic_atom": 0.1}, {"order": "spins opposed in half of the Eu–Eu pairs at 5.16 Å and half at 6.58 Å", "energy_meV_per_magnetic_atom": 0.2}, {"order": "spins opposed in all of the Eu–Eu pairs at 5.16 Å and half at 6.58 Å", "energy_meV_per_magnetic_atom": 0.3}]}, "ground_state": {"method": "r²SCAN", "program": "dft", "energy_above_hull_meV_per_atom": 2}, "notes_on_the_results": {"notes": ["By their coarse meshes of k-points, the list's energies can be several meV off.", "The lowest orders that were compared lie within 1 meV per magnetic atom of each other, so in this method the crystal would order only below about 10 K, if at all, unless other pairs of spins couple more strongly.", "The magnetic order is undecided, since the lowest states are too close to rank with confidence. One of them has opposed spins and no net moment, and the values are for another.", "This is the lowest state found from four collinear starts. The list's distances and energies, per Eu, are from rougher runs with fewer k-points, on the structure relaxed from parallel spins. With the full k-points, and relaxed only where that promised a gain, the best other state lies 0.1 meV per Eu higher."]}}